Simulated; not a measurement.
{"material": "amorphous SiO₂/largely crystalline HfO₂ with an oxide layer of 75% B and 25% Hg", "family": "dipole layers between amorphous silica and largely crystalline hafnia", "design": {"dopant": "Hg", "codopant": "B", "share": 75}, "added_cations_1e14_per_cm2": {"B": 5.44, "Hg": 1.81}, "method": "Learned potentials made this structure. NEP89 quenched the two films, and PET-MAD relaxed them, and then, with every mass set to 25 u, melted the middle of the stack at 5000 K, held it at 3200 K for 4.5 ps, cooled it to 1400 K in 9 ps and then to 100 K, and relaxed it. r²SCAN in our DFT code at 500 eV (PAW, Γ point, dipole correction) then relaxed it for up to 12 steps, towards 0.12 eV/Å. Atoms tagged 0 stayed where the potentials put them, and those tagged 2 moved as one body. The undoped stacks' and crystalline oxides' values were calculated beforehand in our DFT code, with the same PAW files. A threshold shift is the vacuum step of a blank, which is the same stack with a layer of HfO₂, less this stack's.", "check_against_measurements": {"summary": "This method missed its check against measured shifts twice. At first, against the stack with no layer, only three of La, Al, Y, Mg and Sc had the right sign, where four were asked. The blank was brought in after that, and Ti, Ta, Sr and three lanthanides were tried, the last with Y standing in for them in the melt. Differences between layers were then 0.32 V off (root mean square), where 0.25 was allowed and predicting no change gives 0.44. Against the blank, ten of the 11 shifts were too negative, and two of the three measured as positive weren't reproduced. The most negative shift was about twice the largest reported for it, and for the four new elements with negative measured shifts, differences were no better than predicting none. So the check supports a large change's direction, and not its size. Most measured doses are unknown, and two values are inferred from abstracts. The other elements, and the gap, thickness and energy, are unchecked.", "properties": {"threshold shift": {"bar": "missed, with differences between layers 0.32 V off, where 0.25 was allowed and predicting no change gives 0.44, and two of three measured positive shifts not reproduced", "least_change_taken_as_resolved": "0.75 V"}}}, "limits": "There is no silicon channel, gate metal or fixed charge, and the layer was put at the interface by hand. The potentials have no explicit long-range electrostatics. PET-MAD's energies favour large dipoles more than r²SCAN's do, so it probably exaggerates differences between layers. The slab's free faces can set its gap. The melt's height is fixed by an assumed volume for each oxide, which the added thickness mostly repeats.", "zero_of_the_shifts": "The blank only adds HfO₂ to HfO₂, which should shift nothing, yet its vacuum step lies 0.26 ± 0.05 V from that of the stack with no layer, for an unknown cause. So the zero of these shifts is unsure by about that much, and those from the blank were mostly more negative than the measured ones.", "cells": 96, "threshold_shift_V": {"mean": -0.563, "standard_error": 0.1}, "added_thickness_angstrom": {"mean": 2.294, "standard_error": 0.032}, "slab_gap_r2SCAN_plus_HSE06_opening_eV": {"mean": 3.56, "standard_error": 0.114}, "energy_per_cation_from_crystalline_oxide_eV": {"mean": 0.1, "standard_error": 0.037}, "single_cells_shifts_V": [0.86, -1.37, -2.19, 1.42, 0.11, -0.92, -2.0, -0.03, -2.13, -0.3, 1.19, 0.08, 0.54, -3.98, -1.27, -1.03, -0.93, -0.83, 0.41, -0.63, -0.46, -0.62, -0.72, -1.41, 0.57, -0.32, -1.15, 0.41, 0.06, -0.71, 0.14, -0.69, -0.08, -0.66, -0.52, 0.6, -0.51, -0.26, 0.21, -0.59, -0.2, 0.34, -0.07, -1.13, -0.75, -0.08, -0.79, -1.6, -2.7, -0.52, -1.95, -0.29, -0.1, -1.06, -0.16, 0.17, -2.2, 0.15, -1.1, -1.08, -0.47, 0.68, -1.44, -0.75, -2.76, 0.55, -0.26, -0.55, -0.23, -1.96, 1.79, 0.56, 0.51, -1.17, -0.17, 1.01, -0.67, -0.45, -0.16, -0.09, 0.54, -0.57, -0.79, -0.83, 0.98, -1.41, -1.17, 0.55, -0.93, -2.29, -0.18, -0.29, -2.45, -1.21, -1.62, -1.55], "report": "Means over 96 cells, each ± its standard error. Learned potentials melted, quenched and relaxed them, and r²SCAN relaxed their middles further.\nLeft out: 24 because the gap was under 0.2 eV; 8 because an atom of the melt reached an outer face.\nThreshold shift from the blank: −0.56 ± 0.10 V. Single cells scatter by 0.98 V, with quartiles of −1.11, −0.52 and +0.06 V.\nThat is a dipole of −0.21 ± 0.04 D for each added cation, counted positive where the hafnia's side is positive.\nFrom the stack with no layer, the shift would be −0.30 ± 0.10 V. The check against measurements didn't settle which zero is better.\nFormal ionic charges on the same atoms, with no electronic screening, would give −1.86 ± 0.41 V from the blank.\nIn 3 of the cells, HSE06 at fixed atoms moves the shift by −0.06 ± 0.04 V. That isn't included.\nNo measured shift was compared for B.\nNo measured shift was compared for Hg.\nB: effective coordination number 3.0, with B–O bonds of 1.37 Å. Of its oxygens, 26% also bind Si and 63% Hf. Its depths have a standard deviation of 1.9 Å.\nHg: effective coordination number 2.6, with Hg–O bonds of 2.11 Å. Of its oxygens, 33% also bind Si and 59% Hf. Its depths have a standard deviation of 1.8 Å.\nAgainst the stack with no layer, Si–O–Si bridges change by −0.0 ± 0.2 a cell, and oxygens on just one Si by +0.1 ± 0.4. Against the blank, whose HfO₂ itself opens about two bridges, they change by +2.0 ± 0.2 and −4.0 ± 0.4.\nCells with an O–O bond: 1.\nThickness added to the stack with no layer: +2.29 ± 0.03 Å. The melt was held 2.17 Å taller, by an assumed 29.9 Å³ for each added cation with its oxygen, so this thickness mostly repeats an input.\nGap of the whole slab: 3.56 ± 0.11 eV, against 5.08 in the blank. It is r²SCAN's mean of 2.44 eV, plus the 1.12 eV that HSE06 adds in 3 of the cells.\nIn r²SCAN the highest filled state lies 93% on O, with 40% in the two unmelted outer layers. In r²SCAN the lowest empty state lies 48% on O, 42% on Hg, 6% on Hf, with 6% in the two unmelted outer layers. A state's shares are as our DFT code divides it among the atoms, and another division would give other shares.\nEnergy to take in a cation from B₂O₃ (space group 152, relaxed in r²SCAN in VASP) and HgO (space group 154, relaxed in r²SCAN in VASP): +0.10 ± 0.04 eV. It includes what the fast quench leaves in the glass.\nr²SCAN's root mean square force on the melted atoms was 0.27 eV/Å before it relaxed them. The largest force left in a cell has a median of 0.12 eV/Å, and is at most 4.10.", "run_times": ["melt and quench of 2 cells with the learned potential PET-MAD, 64 runs (163 atoms): 2,008 to 6,392 s each on 4 vCPUs (AMD EPYC, Intel Xeon).", "r²SCAN relaxation in our DFT code, 120 runs (163 atoms): 135 to 1,587 s each on 16 vCPUs (AMD EPYC, Intel Xeon).", "HSE06 single point in our DFT code, 3 runs (163 atoms): 745 to 1,022 s each on 16 vCPUs (Intel Xeon)."]}